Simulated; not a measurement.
{"formula": "Cs2Au2PaTe4", "space_group": "C2/m", "property": "effective masses", "method": {"name": "r²SCAN+rVV10 without spin–orbit coupling or phonons, as the bare bands' conductivity masses, averaged over each edge's carriers at 300 K", "program": "The DFT code and BoltzTraP2 26.3.1"}, "notes": ["A carrier's mass is the harmonic mean over directions.", "The distance to the next band is the least at one k-point, among the states within 0.1 eV of the edge.", "The masses are averaged over magnetic domains.", "The moments are held in their order, which a real crystal may have lost at 300 K. Another order, even of nearly the same energy, can halve or double a heavy mass.", "Values are capped at 50 mₑ. A heavier mass is only rough, and the interpolation's noise can make it far too light.", "In reality an actinide's 5f bands are much changed by spin–orbit coupling and by correlation, which are left out, so the figures for any edge that is made of them are only a rough guide.", "The remaining notes are on the crystal's structure and ground state.", "Few compounds of Pa have been made, so a missing competing phase is likelier than usual.", "A partly filled 5f shell has several states in r²SCAN, and a calculation can end in one that is up to 0.1 eV per atom above the lowest, with another gap and another ranking of the magnetic orders.", "With moments on an open 5f shell, the gap in r²SCAN+rVV10 was typically one to two thirds of HSE06's in our tests, both without spin–orbit coupling, which may narrow them.", "With spin–orbit coupling a gap in r²SCAN+rVV10 is usually too narrow, so it needn't be nearer the real one than the gap without.", "r²SCAN+rVV10 can choose the wrong magnetic order, or give one to a crystal that really has none."], "caution": "Some of these results are doubtful; see the notes after them.", "structure": {"cell": {"a": 18.987, "b": 4.603, "c": 8.26, "beta": 112.92}, "sites": [["Cs", "4i", 0.1461, 0, 0.6176], ["Au", "4i", 0.3734, 0, 0.7896], ["Pa", "2a", 0, 0, 0], ["Te", "4i", 0.1832, 0, 0.144], ["Te", "4i", 0.4912, 0, 0.2506]], "relaxed_in": "r²SCAN+rVV10", "starting_structure": "a calculated one from the Alexandria database"}, "values": {"electron_mass_mₑ": 8.0, "electron_masses_by_direction_mₑ": {"along b": 3.6, "at 5° from c": 12, "at 5° from the normal to the bc plane": "over 50"}, "electron_density_of_states_mass_mₑ": 10, "effective_density_of_conduction_states_at_300_K_per_cm3": 8.2e+20, "distance_to_the_next_conduction_band_of_its_spin_eV": 0.06, "hole_mass_mₑ": "over 50", "hole_masses_by_direction_mₑ": {"along b": "over 50", "at 11° from the normal to the bc plane": "over 50", "at 11° from c": "over 50"}, "hole_density_of_states_mass_mₑ": 15, "effective_density_of_valence_states_at_300_K_per_cm3": 1.5e+21, "distance_to_the_next_valence_band_of_its_spin_eV": 0.52}, "ground_state": {"method": "r²SCAN+rVV10", "program": "dft", "energy_above_hull_meV_per_atom": 18, "magnetic_order": "antiferromagnetic"}, "notes_on_the_results": {"notes": ["Electrons: 3.60 mₑ along b, 11.8 at 5° from c and 84 at 5° from the normal to the bc plane, with a harmonic mean of 8.02. Their density-of-states mass, with all bands and valleys, is 10.2 mₑ. At the edge's own wavevector, the next band of its spin lies 0.27 eV higher. Among the states within 0.1 eV of the edge, that vertical distance falls to about 0.06 eV.", "Holes: 54 mₑ along b, 130 at 11° from the normal to the bc plane and 260 at 11° from c, with a harmonic mean of 100. Their density-of-states mass, with all bands and valleys, is 15.2 mₑ. At the edge's own wavevector, the next band of its spin lies 0.52 eV lower. Among the states within 0.1 eV of the edge, that vertical distance is no smaller.", "The gap of these bands, 0.76 eV, is well under HSE06's, 1.34, so their edges may be other states than the real ones, or have other shapes.", "The magnetic cell is twice as large as the crystal's primitive cell. That folds the bands, so the next band can be the same one, brought from another wavevector.", "The remaining notes are on the crystal's structure and ground state.", "The ground state's moments on protactinium are the spins alone, without the orbital moments that spin–orbit coupling brings. The real moments on protactinium, and their order, may be quite different, or they may vanish.", "The ground state's band edges weren't searched for again with spin–orbit coupling, so its gap with that may be too wide."], "on_the_method": {"known_error": "We have no test on magnets or on bands as narrow as its electrons' and holes', whose masses depend strongly on the functional, and whose real carriers often hop as small polarons."}}, "run_times": {"this_property": ["r²SCAN+rVV10 single point with band energies, 6 runs (18 atoms, 64 k-points, spin-polarised): from 88 s (bands at 1 k-point) to 8.2 min (bands at 320 k-points) on 16 vCPUs, summing to 22 min.", "BoltzTraP2, band interpolation and Boltzmann transport (18 atoms, 10 bands, 352 irreducible k-points): 5 s on 4 vCPUs (Intel Xeon).", "Together these used 5.8 vCPU-hours."]}}